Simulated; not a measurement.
{"formula": "Ca2ZnSnF8", "space_group": "P2/m", "property": "band gap under pressure", "method": {"name": "r²SCAN, from cells of slightly less and more volume with the shape and atoms relaxed, at 0 K", "program": "dft", "known_error": "In our tests of r²SCAN on nine mostly stiff crystals without moments, the gap's dE/d ln V was on average 1.0 eV from the measured one and its dE/dP 7 meV per GPa, though a soft crystal's error per GPa can be many times that."}, "notes": ["The slopes leave out spin–orbit coupling, which can change them.", "The remaining notes are on the crystal's structure and ground state.", "The gap of a halide in r²SCAN is typically 25 to 35% too narrow, by our tests."], "caution": "Some of these results are doubtful; see the notes after them.", "values": {"gap_slope_with_pressure_meV_per_GPa": -20.3, "gap_slope_with_log_volume_eV": 1.67, "least_direct_gap_slope_with_log_volume_eV": 0.48, "hydrostatic_bulk_modulus_GPa": 82.3}, "structure": {"cell": {"a": 3.99, "b": 7.558, "c": 5.386, "beta": 95.33}, "sites": [["Ca", "2i", 0, 0.2359, 0], ["Zn", "1g", 0.5, 0, 0.5], ["Sn", "1h", 0.5, 0.5, 0.5], ["F", "2m", 0.0674, 0, 0.2678], ["F", "2n", 0.0079, 0.5, 0.7663], ["F", "4o", 0.4597, 0.2233, 0.7468]], "relaxed_in": "r²SCAN", "starting_structure": "a calculated one from the Alexandria database"}, "ground_state": {"method": "r²SCAN", "program": "dft", "energy_above_hull_meV_per_atom": 101, "band_gap_eV": 3.62, "band_gap_with_spin_orbit_eV": 3.59, "magnetic_order": "none"}, "notes_on_the_results": {"notes": ["With 2% less and more volume (steps of 0.02 in ln V), and the shape and atoms relaxed, the pressure changes by +1.74 and −1.55 GPa, which is a bulk modulus of 82.3 GPa. Each 1% of volume changes a by 0.52%, b by 0.22% and c by 0.27%, and the angles too.", "The r²SCAN gap changes by −35 meV when squeezed and by +32 meV when stretched, so dE/d ln V is 1.67 eV and dE/dP is −20.3 meV per GPa.", "The least direct gap changes by −13 meV when squeezed and by +7 meV when stretched, so its dE/d ln V is 0.48 eV and its dE/dP is −5.9 meV per GPa. The two sides differ, so that slope is rough.", "A slope of under 1 eV in the volume is within the method's error, so even its sign is unsure."]}, "run_times": {"this_property": ["r²SCAN relaxation in a fixed cell, 9 runs (12 atoms, 240 k-points): from 10 s (2 steps) to 19 s (5 steps) on 16 vCPUs (AMD EPYC), summing to 2.1 min.", "r²SCAN single point with band energies, 3 runs (12 atoms, 60 k-points): from 12 s (bands at 68 k-points) to 13 s (bands at 76 k-points) on 4 vCPUs (AMD EPYC), summing to 37 s.", "Together these used 36 vCPU-minutes."]}}